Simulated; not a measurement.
{"formula": "ZnMn10N8", "space_group": "C2/m", "property": "relaxed structure and formation energy", "method": {"name": "r²SCAN", "program": "dft", "known_error": "On magnetic metals in our tests, it missed measured formation enthalpies by 0.08 eV per atom and volumes by 2% on average. Its competing phases and elements may have used any of our builds. Put on one zero, their energies agreed within 0.13 meV per atom in nine of ten, but about one magnetic run in fifty ended in another state."}, "notes": ["The hull is built from a list of measured and predicted phases of these elements, in the same method. Most of those were relaxed by a learned potential and then loosely by DFT, which in a few left the potential's cell as it was.", "In our tests the cohesive energies of 22 transition metals missed by 0.4 eV per atom on average, and a compound carries its elements' errors in proportion.", "The states at the Fermi level are averaged over about 0.1 eV.", "A label such as Mn1 counts that element's sites, in the structure's order.", "The formation energy is relative to hcp Zn, antiferromagnetic δ-Mn (lower in r²SCAN than its usual form) and N₂ molecules.", "Our list of phases has no other structure of this formula, so none was compared.", "r²SCAN can give a metal moments that are too large, or that the real one lacks, and can choose the wrong order.", "r²SCAN's large moments on Mn made several metals' volumes over 5% too large in our tests."], "structure": {"cell": {"a": 14.785, "b": 4.161, "c": 6.634, "beta": 106.56}, "sites": [["Zn", "2a", 0, 0, 0], ["Mn", "4i", 0.0936, 0, 0.458], ["Mn", "4i", 0.1821, 0, 0.9162], ["Mn", "4i", 0.2747, 0, 0.3565], ["Mn", "4i", 0.36, 0, 0.8105], ["Mn", "4i", 0.4556, 0, 0.2767], ["N", "4i", 0.0484, 0, 0.7207], ["N", "4i", 0.1392, 0, 0.1986], ["N", "4i", 0.3203, 0, 0.0803], ["N", "4i", 0.4041, 0, 0.5483]], "relaxed_in": "r²SCAN", "before_relaxation": {"source": "a calculated one from the Alexandria database", "space_group": "C2/m", "cell": {"a": 14.596, "b": 4.061, "c": 6.654, "beta": 107.1}, "sites": [["Zn", "2a", 0, 0, 0], ["Mn", "4i", 0.0983, 0, 0.4652], ["Mn", "4i", 0.1795, 0, 0.923], ["Mn", "4i", 0.2835, 0, 0.3244], ["Mn", "4i", 0.3528, 0, 0.7895], ["Mn", "4i", 0.4587, 0, 0.2776], ["N", "4i", 0.0473, 0, 0.7226], ["N", "4i", 0.1468, 0, 0.2121], ["N", "4i", 0.3242, 0, 0.0716], ["N", "4i", 0.4018, 0, 0.5457]]}}, "values": {"formation_energy_eV_per_atom": -0.48, "energy_above_hull_meV_per_atom": 75, "cohesive_energy_eV_per_atom": 4.27, "band_gap_eV": 0.0, "states_at_fermi_level_per_eV_per_atom": 0.35, "unenhanced_sommerfeld_coefficient_mJ_per_K2_per_mol_of_atoms": 0.81, "density_g_per_cm3": 6.17, "volume_Å3_per_atom": 10.3, "magnetic_order": "antiferromagnetic", "kind_of_order_is_decided_in_this_method": true, "net_moment_μB_per_formula_unit": 0.0, "dimensions_of_bonding": 3, "is_polar": false, "nearest_neighbours_Å": {"Mn–N": 1.97, "Zn–N": 2.1}, "neighbours": {"Zn": "4 N (2 at 2.10 and 2 at 2.17 Å) and 12 Mn at 2.90 to 2.97 Å", "Mn1 and Mn2": "5 N at 2.02 to 2.14 Å, 11 Mn at 2.85 to 2.98 Å and 1 Zn at 2.90 to 2.96 Å", "Mn3": "3 N (1 at 1.97, 1 at 1.98 and 1 at 2.13 Å) and 12 Mn at 2.85 to 3.05 Å", "Mn4": "4 N (1 at 2.02, 1 at 2.04 and 2 at 2.08 Å), 10 Mn at 2.87 to 3.01 Å and 2 Zn at 2.95 Å", "Mn5": "5 N at 2.05 to 2.15 Å, 10 Mn at 2.87 to 3.01 Å and 2 Zn at 2.97 Å", "N1 and N2": "5 Mn at 1.98 to 2.14 Å and 1 Zn at 2.10 to 2.17 Å", "N3 and N4": "6 Mn at 1.97 to 2.15 Å"}, "lowest_mixture_of_other_formulas": [{"formula": "Mn3N2", "space_group": "I4/mmm", "share_of_atoms": 0.526, "formation_energy_eV_per_atom": -0.585, "structure_is_from": "the Materials Project"}, {"formula": "MnN", "space_group": "Fm-3m", "share_of_atoms": 0.421, "formation_energy_eV_per_atom": -0.587, "structure_is_from": "the Materials Project"}, {"formula": "Zn", "share_of_atoms": 0.053}], "energy_above_that_mixture_meV_per_atom": 75}, "notes_on_the_results": {"notes": ["DFT reaches this structure both by itself and after a learned potential has taken the relaxation's first steps. No distortion of lower symmetry was looked for, except any that an order of spins or orbitals brings, so the crystal may be unstable against one.", "Through its 4 N, Zn shares edges with 4 Mn, and corners with 12 Mn. Through its 3 to 5 N, each Mn shares edges with 0 to 1 Zn and 2 to 8 Mn, and corners with 0 to 2 Zn and 7 to 10 Mn (Mn–N–Mn 89 to 178°)."]}, "run_times": {"relaxation_and_ground_state": ["The learned potential PET-OMat, first guess at the structure, which DFT may not use (19 atoms): 10 s on 4 vCPUs (AMD EPYC).", "r²SCAN single point, 2 runs (19 atoms, 60 k-points, spin-polarised): 42 to 56 s each on 4 vCPUs (Intel Xeon).", "r²SCAN single point, 72 runs (spin-polarised): from 11 s (19 atoms, 240 k-points, light settings) to 1.8 min (38 atoms, 240 k-points) on 16 vCPUs, summing to 39 min.", "r²SCAN relaxation, 8 runs (spin-polarised): from 37 s (19 atoms, 80 k-points, 6 steps) to 3.3 min (38 atoms, 240 k-points, 5 steps) on 16 vCPUs (Intel Xeon), summing to 13 min.", "r²SCAN single point with band energies (38 atoms, 240 k-points, bands at 183 k-points, spin-polarised): 2.6 min on 16 vCPUs (Intel Xeon).", "Together these used 15 vCPU-hours."]}}